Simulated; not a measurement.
{"material": "amorphous Sn₇₄Zn₁₇Ge₉ oxide", "nominal_atomic_percent": {"Ge": 3.18, "O": 64.66, "Sn": 26.15, "Zn": 6.01}, "how_its_cells_were_made": "The learned potential PET-MAD-S 1.6 cooled 6 melts of about 100 atoms (starting temperature 3200 to 3700 K) at 71 to 82 K/ps, with its pressure corrected to DFT's, to 45% of their starting temperature, and then to 300 K in a few ps. VASP, in r²SCAN+rVV10 without spin, then relaxed each glass's atoms and volume at 0 K. Springs kept the hot anions from pairing. So fast a quench leaves more disorder than a real glass has, and the composition may really crystallise or unmix.", "cells": 6, "density": {"method": "The volume that VASP's r²SCAN+rVV10 gave after the learned potential's quench.", "known_error": "It was 4% from the measured density (root mean square) in 45 oxide glasses and dense films.", "g_per_cm3": 6.25}, "thermal_conductivity": {"method": "Calculated by the harmonic theory of Allen and Feldman, in r²SCAN+rVV10 without spin, by our plane-wave PAW DFT code. That relaxed each cell's atoms again at its volume, to 0.003 eV/Å, and found its force constants by perturbation theory, at 500 eV and Γ. They were interpolated to 4×4×4 wavevectors, with the long-ranged forces of the Born charges. A mode's diffusivity sums its couplings to the others by the heat flux, and we gave that sum's delta function a Gaussian's standard deviation of 1.1 meV, which is four spacings of the lower half of the modes. The modes have Bose–Einstein statistics, and the structure is frozen at every temperature. Anharmonicity, the long free paths of sound waves, any electrons' heat and a film's interfaces are left out.", "known_error": "It usually reads low, and it failed its check on films. For about 55 bulk oxide glasses at room temperature, it gave a median 0.8 of the measured value, and 0.65 to 1.1 for eight in ten. About a quarter of those were measured as diffusivities, which we multiplied by our own heat capacities. For 19 oxide and nitride films the median was 0.8 too, but that range was 0.5 to 1.6, and it predicted the changes between one laboratory's films no better than assuming none. In–Zn and In–Ga–Zn oxides read 0.45 to 0.75, and no oxide of Hf or Zr could be checked. Other temperatures are nearly unchecked, and the cold values can be much lower still, as Si₃N₄'s was at 100 K.", "numerical_tests": "In tests on three to fourteen oxide cells each, other k-points, a higher cutoff or HSE06 moved the value at 300 K by under 2%. Twice the atoms moved Al₂O₃'s by 2%, and SiO₂'s by −1 ± 8%. VASP's force constants, with our own sum, agreed within 3% in two cells.", "at_300_k_w_per_m_k": 0.777, "its_standard_error_over_the_cells": 0.01, "by_cell_at_300_k_w_per_m_k": {"1": 0.791, "2": 0.823, "3": 0.765, "4": 0.756, "5": 0.736, "6": 0.793}, "thermal_diffusivity_at_300_k_mm2_per_s": 0.315, "by_temperature_w_per_m_k": {"100 K": 0.424, "150 K": 0.564, "200 K": 0.661, "250 K": 0.729, "300 K": 0.777, "400 K": 0.836, "500 K": 0.869, "600 K": 0.888}}, "minimum_thermal_conductivity": {"method": "Cahill and Pohl's formula, for comparison, with the speeds of sound from Voigt's averages of VASP's r²SCAN+rVV10 elastic constants. For those a learned potential proposed how the ions follow a strain.", "known_error": "For about 75 oxides and nitrides, the value at 300 K was a median 1.0 times the measured one, and 0.7 to 1.6 for eight in ten. Such cells' Young's moduli average about a fifth under the measured ones, so the speeds are probably a tenth low.", "longitudinal_and_transverse_speeds_km_per_s": [4.97, 2.52], "at_300_k_w_per_m_k": 0.92, "at_high_temperature_w_per_m_k": 1.0}, "thermodynamics": {"method": "Our harmonic sums over the same r²SCAN+rVV10 modes of our DFT code, at constant volume.", "known_error": "They weren't checked against measurements. They leave out anharmonicity, expansion, the glass transition and the configurational entropy.", "heat_capacity_j_per_g_k": {"100 K": 0.166, "150 K": 0.247, "200 K": 0.311, "250 K": 0.359, "300 K": 0.394, "400 K": 0.44, "500 K": 0.466, "600 K": 0.482}, "vibrational_entropy_at_300_k_j_per_k_and_mole_of_atoms": 20.0, "zero_point_energy_mev_per_atom": 68.5}, "vibrations": {"method": "Our sums over the same harmonic r²SCAN+rVV10 modes and Allen–Feldman diffusivities of our DFT code, with the cells pooled. A participation ratio is 1 where all atoms share a mode's energy equally.", "known_error": "They weren't checked against measurements. In four cells of various glasses, VASP's wavenumbers agreed within about 5 cm⁻¹ (root mean square). So small a cell describes the lowest band poorly, and overstates a localised mode's participation ratio.", "columns": ["per cent of the modes", "their mean diffusivity in mm²/s", "per cent of the conductivity at 300 K", "their mean participation ratio at Γ", "per cent of the infrared intensity at Γ, by the Born charges of every cell"], "by_wavenumber_per_cm": {"0 to 50": [1.6, 0.903, 6.1, 0.21, 0.2], "50 to 100": [7.4, 0.505, 15.6, 0.26, 1.1], "100 to 150": [10.1, 0.42, 17.3, 0.32, 2.1], "150 to 200": [9.6, 0.38, 14.5, 0.37, 4.1], "200 to 250": [9.3, 0.315, 11.2, 0.41, 6.1], "250 to 300": [8.1, 0.253, 7.5, 0.38, 7.6], "300 to 350": [6.6, 0.211, 4.8, 0.34, 8.4], "350 to 400": [4.9, 0.187, 3.0, 0.27, 7.8], "400 to 450": [5.9, 0.212, 3.7, 0.26, 11.1], "450 to 500": [6.4, 0.251, 4.5, 0.27, 13.8], "500 to 550": [6.0, 0.261, 4.0, 0.26, 9.6], "550 to 600": [5.2, 0.232, 2.8, 0.22, 8.2], "600 to 650": [4.7, 0.196, 1.9, 0.2, 6.0], "650 to 700": [5.0, 0.165, 1.6, 0.17, 5.1], "700 to 750": [4.2, 0.138, 1.0, 0.12, 4.2], "750 to 800": [3.0, 0.071, 0.3, 0.07, 2.3], "800 to 850": [1.3, 0.041, 0.1, 0.04, 1.5], "850 to 900": [0.5, 0.014, 0.0, 0.02, 0.7], "900 to 950": [0.1, 0.008, 0.0, 0.02, 0.1]}}, "dielectric_response": {"method": "Perturbation theory in r²SCAN+rVV10 by our DFT code, on a shifted 2×2×2 mesh, with the ions' part from the harmonic modes at Γ. One soft mode can dominate that part in a cell, so these are medians over every cell.", "known_error": "These weren't themselves checked against measurements. In 356 oxide cells both constants were a median 2% above those of a method in VASP, whose static constant erred by about 25% against measured oxides. That one was 1.6 to 1.8 times too high for five of nine films with much La or Zr, and only 0.4 to 0.6 of the four highest measured constants, those of Nb₂O₅, SrTa₂O₆, LaLuO₃ and a bismuth borate.", "electronic_dielectric_constant": 4.18, "static_dielectric_constant": 14.3, "mean_born_charges_e": {"Ge": 3.71, "O": -2.04, "Sn": 4.08, "Zn": 2.25}}, "run_times": ["r²SCAN+rVV10 relaxation, perturbation theory with a field and Allen–Feldman sums in our DFT code, 6 runs (99 to 102 atoms): 589 to 702 s each on 16 vCPUs (AMD EPYC)."]}